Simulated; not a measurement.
{"formula": "TlSe", "space_group": "I4/mcm", "property": "the cohesive energy, and the share of it that comes from correlation", "method": {"name": "AFQMC on cohesion, starting from the crystal as relaxed in r²SCAN+rVV10", "program": "Our DFT code; VASP 6.6.1", "as_run": ["Our DFT code calculated the energy by auxiliary-field quantum Monte Carlo (AFQMC) for the structure that r²SCAN+rVV10 relaxed, in a supercell of 8 atoms at one k-point, with a basis made from PBEsol's orbitals. VASP carried it to the infinite crystal by the random-phase approximation (RPA) on Hartree–Fock orbitals."], "by_quantity": ["cohesive energy: AFQMC"], "in_general": "Auxiliary-field quantum Monte Carlo (AFQMC), without a constraint, in a supercell of up to 168 electrons, carried to the infinite crystal by Hartree–Fock and the random-phase approximation (RPA). It leaves out vibrations and spin–orbit coupling. Our DFT code does the random walk, with harder atomic datasets than a ground state's, at their own cutoff. VASP gives Hartree–Fock and the RPA. Our own scripts choose the supercells, extrapolate in the basis and the k-mesh, and add the parts.", "caveats": ["The error is judged from tests against measurements, the walk's noise and the supercell's shape."]}, "notes": ["Our DFT code calculated the energy by auxiliary-field quantum Monte Carlo (AFQMC) for the structure that r²SCAN+rVV10 relaxed, in a supercell of 8 atoms at one k-point, with a basis made from PBEsol's orbitals. VASP carried it to the infinite crystal by the random-phase approximation (RPA) on Hartree–Fock orbitals.", "The error is judged from tests against measurements, the walk's noise and the supercell's shape. Much of it cancels between two forms of one formula, whose corrections have differed by about 0.02 eV per atom in our runs. The walk had 247 orbitals, and was carried to a complete basis by walking with more for each electron in the same cell. The last part of that way is by a rule that we fitted on smaller crystals and free atoms. It adds 0.54 eV per atom to the crystal's energy, which the free atoms' calculated part largely cancels."], "caution": "Some of these results are doubtful; see the notes after them.", "structure": {"cell": {"a": 8.023, "c": 7.027}, "sites": [["Tl", "4a", 0, 0, 0.25], ["Tl", "4b", 0, 0.5, 0.25], ["Se", "8h", 0.1802, 0.6802, 0]], "relaxed_in": "r²SCAN+rVV10", "starting_structure": "a measured one from the Crystallography Open Database"}, "values": {"cohesive_energy_by_AFQMC_in_eV_per_atom": 2.81, "correction_by_AFQMC_to_the_cohesive_energy_in_eV_per_atom": -0.09, "share_of_the_cohesive_energy_that_comes_from_correlation_in_%": 59}, "notes_on_the_results": {"notes": ["Cohesive energy by AFQMC: 2.81 ± 0.11 eV per atom, from free atoms that are calculated in the same way, without zero-point motion.", "r²SCAN+rVV10 itself gives 2.90 eV per atom, so the correction by AFQMC is −0.09 ± 0.11.", "That correction is no more than its error, so it doesn't settle whether the two methods disagree.", "On the same structure, Hartree–Fock gives 1.17 eV per atom, and with the RPA's correlation on its orbitals it gives 2.40. The walk adds 0.41 to that, since the RPA overstates the free atoms' correlation more than the crystal's. So correlation gives 59 ± 2% of the cohesive energy.", "All of these leave out spin–orbit coupling, which lowers a free atom of Se or Tl. That would make a measured cohesive energy lower by up to 0.38 eV per atom, which the error doesn't include."], "on_the_method": {"uncertainty_of_the_calculation": {"cohesive energy": "0.11 eV per atom"}}}, "run_times": {"this_calculation": ["Our DFT code, PBEsol ground state (8 atoms, 3×3×3 k-mesh): 3 s on 4 vCPUs (AMD EPYC).", "Our DFT code, free-projection AFQMC energy with its PBEsol orbitals (8 atoms, 1 k-point, 76 correlated electrons, 247 orbitals, statistical error of 1.3 meV per atom): 27 min on 32 vCPUs (AMD EPYC).", "Our DFT code, free-projection AFQMC energy with its PBEsol orbitals (8 atoms, 1 k-point, 76 correlated electrons, 456 orbitals, statistical error of 1.2 meV per atom): 53 min on 60 vCPUs (AMD EPYC)."]}}